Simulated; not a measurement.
{"formula": "NdVO4", "space_group": "I4_1/amd", "property": "relaxed structure and ground state", "method": {"name": "PBE+U (U = 2.4 eV on V)", "program": "our DFT code", "in_general": "The crystal is relaxed with density functional theory in our DFT code, a plane-wave PAW code, using PBE+U, with spin. That is PBE, a GGA functional, with Dudarev's U of 2.4 eV on V, 2.8 eV on Cr, 3.9 eV on Mn, 3.5 eV on Fe, 3.32 eV on Co, 6.2 eV on Ni, 4.38 eV on Mo and 6.2 eV on W. DFT starts from a learned potential's guess (PET-MAD or PET-OMat) where that lies near the starting structure, and from the starting structure too where the guess goes far. A few collinear magnetic orders are tried wherever a moment survives, and the relaxation keeps the starting symmetry unless such an order, or an order of the orbitals, lowers it. All this is at 0 K, for perfectly ordered crystals, without zero-point energy, spin–orbit coupling or long-range dispersion forces. Each U acts on the metal's d orbitals, made orthogonal to its neighbours' orbitals. The values are those that Wang et al. use (2021, Sci. Rep. 11, 15496), but we refitted V's, Cr's and Fe's to measured enthalpies, since theirs act on other orbitals and are too strong on these. With a U the d electrons can settle in several states, so our DFT code searches for the lowest within the cell. Where its orbitals have less symmetry than the crystal, the atoms are free to follow.", "caveats": ["Holding 4f in the core leaves false steps in formation energy. Beyond La's own error against measurement, our sesquioxides in plain PBE are bound too weakly by 0.5 eV for each Pr, 0.3 for Nd and 0.2 for Sm or Lu, while Gd to Tm lie within 0.1.", "The steps are smaller in halides and alloys. The energy above competing phases mostly cancels these steps. A frozen 4f shell overstates the lanthanides' contraction. In our r²SCAN tests against measured cells, insulators' volumes were typically 2% too large with Pr or Nd and 1 to 2% too small with Dy to Tm, against 0.5% too large with Y, La or Lu.", "The reference energies of O₂, F₂, Cl₂ and each metal with a U, and most values of U, were fitted to measured formation enthalpies, which may have included this crystal's.", "Our PAW files hold the 4f electrons of Nd in the core, as those of a trivalent ion, so its 4f moments and levels are left out unless a method treats that shell by name."]}, "notes": ["Nd is calculated as trivalent, with its 4f electrons held in the core, so their moment and levels are left out. Its PAW file is pslibrary's, regenerated by Quantum ESPRESSO 7.5's atomic code with an added f projector that was set by agreement with VASP."], "structure": {"origin_choice": 2, "cell": {"a": 7.425, "c": 6.472}, "sites": [["Nd", "4a", 0, 0.75, 0.125], ["V", "4b", 0, 0.25, 0.375], ["O", "16h", 0, 0.0709, 0.2055]], "relaxed_in": "PBE+U (U = 2.4 eV on V)", "starting_structure": "a measured one from the Crystallography Open Database", "before_relaxation": {"space_group": "I4_1/amd", "origin_choice": 2, "cell": {"a": 7.33, "c": 6.43}, "sites": [["Nd", "4a", 0, 0.75, 0.125], ["V", "4b", 0, 0.25, 0.375], ["O", "16h", 0, 0.06, 0.225]]}}, "values": {"volume_Å3_per_atom": 14.87, "density_g_per_cm3": 4.82, "formation_energy_eV_per_atom": -3.152, "band_gap_eV": 3.0, "least_direct_gap_eV": 3.0, "magnetic_order_without_4f_moments": "none"}, "measured": ["Measured at an unlisted temperature: a = 7.330 Å and c = 6.430 Å (Milligan and Vernon, Journal of Physical Chemistry 56, 145, 1952; COD 1527827). The relaxed volume is 3.3% larger. In the measured cell, the relaxed fractional coordinates put every atom within 0.15 Å of its measured place."], "notes_on_the_results": {"notes": ["Relaxed NdVO₄: space group I4_1/amd, 12 atoms in the primitive cell, 14.87 Å³ per atom, 4.82 g/cm³", "Neighbours: Nd has 8 O (4 at 2.44 and 4 at 2.52 Å) [distorted NdO₈ triangular dodecahedron]. V has 4 O at 1.72 Å [VO₄ tetrahedron, angles 101 to 114°]. O has 1 V at 1.72 Å and 2 Nd at 2.44 and 2.52 Å. The shortest Nd–V distance is 3.24 Å.", "DFT ends in this structure both from the starting structure and from a learned potential's guess.", "Formation energy: −3.152 eV per atom, from double hcp Nd (space group P6_3/mmc), V's fitted energy and O₂'s fitted energy.", "Holding 4f in the core leaves false steps in formation energy. Beyond La's own error against measurement, our sesquioxides in plain PBE are bound too weakly by 0.5 eV for each Pr, 0.3 for Nd and 0.2 for Sm or Lu, while Gd to Tm lie within 0.1. The steps are smaller in halides and alloys. The energy above competing phases mostly cancels these steps. A frozen 4f shell overstates the lanthanides' contraction. In our r²SCAN tests against measured cells, insulators' volumes were typically 2% too large with Pr or Nd and 1 to 2% too small with Dy to Tm, against 0.5% too large with Y, La or Lu.", "Magnetism: no moments survive from a start with parallel spins. Nd's 4f moment is left out, since its 4f electrons are held in the core.", "Occupations of the d shells' natural orbitals, out of 1 for each spin, with U = 2.4 eV on V: V, 0.36 × 2, 0.34, 0.30, 0.29 in both spins.", "Band gap (PBE+U): 3.00 eV, direct, at Γ."]}, "run_times": {"this_calculation": ["The learned potential PET-OMat, first guess at the structure, which DFT may not use (12 atoms): 9 s on 4 vCPUs (AMD EPYC).", "Our DFT code, PBE+U single point, 3 runs (12 atoms): from 6 s (6×6×6 k-mesh) to 9 s (4×4×4 k-mesh, spin-polarised) on 4 vCPUs (AMD EPYC), summing to 22 s.", "Our DFT code, PBE+U relaxation, 2 runs (12 atoms, 6 steps): 20 s (45 k-points) and 20 s (32 k-points) on 4 vCPUs (AMD EPYC).", "Our DFT code, PBE+U single point with band energies, 3 runs (12 atoms, 6×6×6 k-mesh): from 6 s (bands at 9 k-points) to 8 s (bands at 60 k-points) on 4 vCPUs (AMD EPYC), summing to 20 s.", "Together these used 6.1 vCPU-minutes."]}}